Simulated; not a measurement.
{"formula": "In2AsP", "space_group": "R3m", "property": "surface energy and band edges", "of": {"face": "(0 1 -1 8)", "terminations": ["In2AsP, with In2AsP at 2.12 Å beneath it as cut", "In2AsP, with In2AsP at 2.12 Å beneath it as cut"]}, "method": {"name": "r²SCAN+rVV10 on a slab, with HSE06 for the band edges that are marked so", "program": "dft", "known_error": "In our tests on ten faces, ionisation energies were on average 0.4 eV off in HSE06 and 0.8 in r²SCAN, and up to 1.1 and 1.7 too low (MgO), and seven faces' affinities 0.3 and 0.4 eV off on average, and up to 0.9 and 1.2; the surface energy is untested."}, "notes": ["The cut breaks 4.0 In–As (2.61 to 2.63 Å) and 4.0 In–P (2.55 to 2.57 Å) bonds per nm², for the two new faces together.", "The slab's two sides end in the same planes, but their atoms may lie differently, so its energy and stress are their means, and any pair of numbers has one for each.", "The slab is bare and stoichiometric. A learned potential (PET-OMat) chose its cut and starting positions, from which r²SCAN+rVV10 relaxed it, with its middle held. A reconstruction may have been missed."], "caution": "The crystal's structure or ground state is in some doubt; see the notes after the results.", "values": {"mean_surface_energy_J_per_m2": 0.76, "ionisation_energy_eV": [5.16, 5.17], "electron_affinity_eV": [4.64, 4.66], "ionisation_energy_hse06_eV": [5.31, 5.32], "electron_affinity_hse06_eV": [4.47, 4.49], "mean_tensile_surface_stress_averaged_over_directions_N_per_m": 0.5, "outer_atoms_move_out_from_slab_middle_A": [{"In": {"least": -0.52, "greatest": -0.4}, "As": 0.33, "P": 0.16}, {"In": -0.46, "As": 0.31, "P": 0.17}]}, "structure": {"cell": {"a": 4.23, "c": 20.728}, "sites": [["In", "3a", 0, 0, 0], ["In", "3a", 0, 0, 0.4955], ["As", "3a", 0, 0, 0.6224], ["P", "3a", 0, 0, 0.1231]], "relaxed_in": "r²SCAN+rVV10", "starting_structure": "a calculated one from the Alexandria database", "slab": {"atoms": 40, "thickness_A": 21.2, "surface_cell": {"a": 4.23, "b": 11.97, "gamma": 90.0}}}, "ground_state": {"method": "r²SCAN+rVV10", "program": "dft", "energy_above_hull_meV_per_atom": 6, "magnetic_order": "none"}, "notes_on_the_results": {"notes": ["The remaining notes are on the crystal's structure and ground state.", "At its size, the gap in r²SCAN+rVV10 is typically 20 to 40% too narrow, by our tests, and can be under half the real one."]}, "run_times": {"this_property": ["The learned potential PET-OMat, first guess at the structure, which DFT may not use (4 atoms): 13 s on 4 vCPUs (AMD EPYC).", "The learned potential PET-OMat, screening and relaxations of candidate slabs, 5 runs (at most 128 atoms): from 31 s (1 face) to 3.4 min (12 faces) on 16 vCPUs (AMD EPYC), summing to 6.0 min.", "r²SCAN+rVV10 relaxation in a fixed cell, 4 runs (cell with vacuum): from 45 s (40 atoms, 16 k-points, 5 steps) to 55 s (40 atoms, 12 k-points, 5 steps) on 16 vCPUs (AMD EPYC), summing to 3.3 min.", "r²SCAN+rVV10 single point, 20 runs: from 16 s (12 atoms, 169 k-points, cell with vacuum) to 3.4 min (48 atoms, 56 k-points, cell with vacuum) on 16 vCPUs (AMD EPYC), summing to 19 min.", "r²SCAN+rVV10 single point, 11 runs: from 10 s (4 atoms, 256 k-points) to 82 s (4 atoms, 1,872 k-points) on 4 vCPUs (AMD EPYC), summing to 5.3 min.", "r²SCAN+rVV10 single point with band energies, 2 runs (40 atoms, cell with vacuum): 59 s (16 k-points, bands at 20 k-points) and 64 s (21 k-points, bands at 21 k-points) on 16 vCPUs (AMD EPYC).", "r²SCAN+rVV10 single point with band energies (4 atoms, 196 k-points, bands at 1 k-point): 6 s on 4 vCPUs (AMD EPYC).", "HSE06 single point with band energies (4 atoms, 196 k-points, bands at 2 k-points): 22 s on 16 vCPUs (AMD EPYC).", "HSE06 single point, 2 runs (28 atoms, cell with vacuum): 5.5 min (9 k-points) and 12 min (8 k-points) on 16 vCPUs (AMD EPYC).", "Together these used 13 vCPU-hours.", "These runs were for 8 cuts of its faces together."]}}